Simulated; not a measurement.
{"formula": "Cu7P12S9Br7", "space_group": "P6_3mc", "property": "orbital make-up of the electronic states", "method": {"name": "r²SCAN, with Löwdin's projections of the states", "program": "our DFT code", "known_error": "In our tests on 61 crystals, our DFT code and VASP agreed within 0.05 eV on a centre and 1 point on a share nine times in ten, but another choice of orbitals often changes a share by 10 to 60% of itself, and typically moves a centre by 0.1 eV, or by 0.3 for an early metal's d and 0.7 for a metal's p."}, "notes": ["Our DFT code projects the states on free atoms' orbitals, made orthogonal by Löwdin's method, and our own script averages over energy, so counts and shares are approximate.", "A shell's centre is the mean energy of the middle 80% of its filled states, over all its element's atoms, and its marks are the means around their 10% and 90% points. Its count includes its share of the bonds, so a formally empty shell has one too.", "Energies are from the valence-band top, and states are counted down to −12 eV, or −17 for P 3p, S 3p and Br 4p. A shell may have gaps between its marks, so its centre is a mean and needn't be a level. Weight in a distant band can pull a mark far out, and the centre too.", "The shares of the highest filled and the lowest empty state are means over any states that are degenerate with them. Those within 0.3 eV can differ, since a flatter band nearby can outweigh that state.", "The rest of the states lies in shells that aren't named, such as most elements' outer s, or in no orbital, as between the atoms. Most metals' empty p shells aren't projected on, so their neighbours' counts and shares take in part of that weight.", "These states are calculated without spin–orbit coupling, which would split Br 4p.", "The remaining notes are on the crystal's structure and ground state.", "r²SCAN puts Cu's and Ag's filled d levels too high, so such a compound's gap is typically 0.6 to 1.1 eV too narrow, and can close."], "values": {"filled_shells": {"Cu 3d": {"electrons_per_atom": 9.7, "centre_eV": -1.86, "lower_mark_eV": -3.7, "upper_mark_eV": -0.6}, "P 3p": {"electrons_per_atom": 3.2, "centre_eV": null, "lower_mark_eV": null, "upper_mark_eV": -1.3}, "S 3p": {"electrons_per_atom": 4.2, "centre_eV": null, "lower_mark_eV": null, "upper_mark_eV": -1.7}, "Br 4p": {"electrons_per_atom": 5.6, "centre_eV": -2.76, "lower_mark_eV": -4.5, "upper_mark_eV": -0.6}}, "shares_within_0.3_eV_of_the_valence_band_top_percent": {"Cu 3d": 50, "Br 4p": 28, "P 3p": 14, "S 3p": 3, "the rest": 5}, "shares_within_0.3_eV_of_the_conduction_band_bottom_percent": {"S 3p": 36, "P 3p": 28, "Cu 3d": 3, "Br 4p": 2, "the rest": 31}, "shares_of_the_highest_filled_state_percent": {"Cu 3d": 49, "Br 4p": 30, "P 3p": 15, "S 3p": 2, "the rest": 5}, "shares_of_the_lowest_empty_state_percent": {"S 3p": 37, "P 3p": 28, "Cu 3d": 3, "Br 4p": 1, "the rest": 30}}, "structure": {"cell": {"a": 16.816, "c": 6.516}, "sites": [["Cu", "2b", "1/3", "2/3", 0], ["Cu", "6c", 0.0812, 0.9188, 0.0294], ["Cu", "6c", 0.4527, 0.5473, 0.5194], ["P", "6c", 0.1507, 0.8493, 0.1373], ["P", "6c", 0.2607, 0.7393, 0.12], ["P", "12d", 0.1681, 0.4749, 0.3957], ["S", "6c", 0.2048, 0.7952, 0.9209], ["S", "12d", 0.072, 0.3394, 0.3216], ["Br", "2b", "1/3", "2/3", 0.6333], ["Br", "6c", 0.0779, 0.9221, 0.6524], ["Br", "6c", 0.468, 0.532, 0.887]], "relaxed_in": "r²SCAN", "starting_structure": "a calculated one from the Open Quantum Materials Database"}, "ground_state": {"method": "r²SCAN", "program": "our DFT code", "energy_above_hull_meV_per_atom": 0, "magnetic_order": "none"}, "notes_on_the_results": {"notes": ["Part of P 3p lies far down, among the s bands, which pull its lower mark down to −11.4 eV, and can pull its centre too, which comes out at −4.92 eV, so neither is given as a value.", "Part of S 3p lies far down, among the s bands, which pull its lower mark down to −8.3 eV, and can pull its centre too, which comes out at −3.93 eV, so neither is given as a value."]}, "run_times": {"this_property": ["Our DFT code, r²SCAN single point with density of states (70 atoms, 36 k-points, 144-point k-mesh for the density of states): 7.4 min on 16 vCPUs (Intel Xeon)."]}}